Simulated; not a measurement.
{"material": "amorphous SiO₂/largely crystalline HfO₂ with an oxide layer of 75% Al and 25% Zr", "family": "dipole layers between amorphous silica and largely crystalline hafnia", "design": {"dopant": "Al", "codopant": "Zr", "share": 25}, "added_cations_1e14_per_cm2": {"Al": 5.44, "Zr": 1.81}, "method": "Learned potentials made this structure. NEP89 quenched the two films, and PET-MAD relaxed them, and then, with every mass set to 25 u, melted the middle of the stack at 5000 K, held it at 3200 K for 4.5 ps, cooled it to 1400 K in 9 ps and then to 100 K, and relaxed it. r²SCAN at 500 eV (PAW, Γ point, dipole correction) then relaxed it for up to 12 steps, towards 0.12 eV/Å. Atoms tagged 0 stayed where the potentials put them, and those tagged 2 moved as one body. The undoped stacks' and crystalline oxides' values were calculated beforehand in the DFT code, with the same PAW files. A threshold shift is the vacuum step of a blank, which is the same stack with a layer of HfO₂, less this stack's.", "check_against_measurements": "This method missed its check: for six elements, differences between mean shifts were 0.32 V off, where 0.25 was allowed and predicting no change gives 0.44. That supports a large change's direction, and not its size. The other quantities are unchecked. Measured with Al alone, in other stacks: +40 mV for each 10¹⁴/cm² (Suarez-Segovia et al., IEEE Electron Device Letters), and +0.12 V for 0.56 nm of its oxide (Zheng et al., IEEE Transactions on Electron Devices, 2022). No measured shift was compared for Zr.", "limits": "There is no silicon channel, gate metal or fixed charge, and the layer was put at the interface by hand. The potentials have no explicit long-range electrostatics. PET-MAD's energies favour large dipoles more than r²SCAN's do, so it probably exaggerates differences between layers. The slab's free faces can set its gap. The melt's height is fixed by an assumed volume for each oxide, which the added thickness mostly repeats.", "note": "This is one small glass. Its step scatters from glass to glass by 0.6 to 1.2 V, depending on the layer, so only the mean of many is a prediction. A state's shares are as the DFT code divides it among the atoms, and another division would give other shares.", "zero_of_the_shifts": "The blank only adds HfO₂ to HfO₂, which should shift nothing, yet its vacuum step lies 0.26 ± 0.05 V from that of the stack with no layer, for an unknown cause. So the zero of these shifts is unsure by about that much, and those from the blank were mostly more negative than the measured ones.", "threshold_shift_of_all_cells_V": {"mean": 0.137, "standard_error": 0.077, "cells": 126, "mean_from_the_stack_with_no_layer": 0.397}, "r2SCAN": {"vacuum_step_hafnia_less_silica_eV": -0.297, "slab_gap_eV": 4.131, "highest_filled_state_shares": {"O": 0.95, "Si": 0.0, "Hf": 0.05, "Al": 0.0, "Zr": 0.0}, "lowest_empty_state_shares": {"O": 0.36, "Si": 0.03, "Hf": 0.16, "Al": 0.02, "Zr": 0.43}, "threshold_shift_V": -1.525, "largest_force_left_eV_per_angstrom": 0.092, "dopants": {"Al": {"effective_coordination_number": 3.86, "oxygen_bond_angstrom": 1.763, "share_of_its_oxygens_on_Si": 0.41, "share_of_its_oxygens_on_Hf": 0.59}, "Zr": {"effective_coordination_number": 5.22, "oxygen_bond_angstrom": 2.082, "share_of_its_oxygens_on_Si": 0.27, "share_of_its_oxygens_on_Hf": 0.64}}, "Si_O_Si_bridges": 41, "oxygens_on_one_Si": 14, "O_O_bonds": 0}, "structure_from_the_learned_potentials": {"cell_angstrom": [10.5, 10.5, 29.0], "elements": "O O Si O O O O O O Si Si Si Si O O Si O Si O O O Si Si O O Si O O Si O O O O Si O Si Si O O Si O O O O O O O O Si O O O Si O O O O Si Si Si Si O Si Si O O O O O Si O O Hf O O Hf O Hf Hf O O O Hf Hf O O Hf O Hf O Hf O O O Hf O Hf O O O O O Hf O O O O O O O O O O O O O O O O Hf O O Hf Hf O O O Hf O O Hf Hf O O O Hf O O Hf Hf O Hf Hf Hf Al Al O O Zr O O O O O O O Al O Al O Al O Al O Zr", "tags": "110010010100100011101110111010101001111001101001011001010110000100111010212121212121211122222212111112212222111211112111111211222211222212212122111111111111111111111", "positions_angstrom": [[3.017, 4.085, 12.367], [4.194, 8.485, 10.111], [0.344, 5.976, 6.374], [9.718, 9.804, 5.563], [3.997, 2.872, 10.385], [4.152, 6.838, 8.061], [7.251, 0.693, 5.447], [8.288, 3.791, 11.463], [0.529, 8.757, 7.682], [7.159, 10.099, 11.507], [0.458, 9.596, 9.054], [3.5, 6.407, 6.634], [6.726, 6.284, 13.158], [6.832, 5.11, 6.924], [0.654, 3.058, 8.106], [5.507, 4.121, 6.793], [6.824, 10.227, 9.936], [9.633, 8.467, 11.324], [8.012, 5.529, 9.338], [6.113, 8.684, 8.067], [1.482, 2.42, 10.567], [5.428, 3.344, 9.835], [7.467, 5.086, 10.772], [4.323, 5.068, 6.177], [10.483, 8.892, 12.644], [2.829, 8.562, 11.028], [2.043, 4.943, 10.132], [5.189, 3.599, 8.301], [0.426, 2.085, 9.387], [5.562, 2.706, 5.921], [7.297, 4.821, 13.69], [8.28, 10.356, 7.65], [6.704, 2.354, 9.998], [6.818, 10.139, 8.334], [4.544, 0.043, 5.531], [2.466, 0.045, 13.582], [2.597, 3.592, 10.808], [4.426, 8.193, 14.157], [9.683, 9.429, 10.005], [5.759, 1.071, 6.084], [3.595, 9.379, 7.681], [8.664, 3.552, 15.257], [4.029, 0.295, 14.182], [9.48, 6.137, 7.304], [1.703, 9.572, 14.749], [8.721, 3.647, 7.655], [3.735, 7.748, 5.672], [1.673, 8.984, 9.993], [0.486, 8.895, 6.047], [9.42, 2.066, 9.973], [7.648, 6.3, 11.79], [1.92, 6.02, 6.852], [4.563, 8.34, 8.485], [7.879, 1.046, 11.893], [1.916, 9.595, 5.603], [5.908, 4.684, 10.611], [0.292, 7.362, 5.478], [1.967, 8.948, 16.338], [5.17, 9.563, 13.843], [8.717, 0.44, 6.179], [3.476, 9.358, 6.053], [0.119, 4.393, 5.896], [10.071, 3.192, 6.89], [8.09, 2.263, 10.837], [9.642, 1.796, 6.177], [0.574, 0.648, 8.678], [0.664, 7.951, 16.396], [2.81, 9.667, 12.247], [5.804, 9.878, 12.384], [8.234, 5.179, 7.791], [8.097, 8.825, 11.773], [5.866, 0.78, 7.68], [6.576, 5.913, 22.026], [10.484, 5.991, 19.816], [4.827, 7.026, 21.735], [10.129, 6.77, 18.034], [6.574, 4.54, 23.498], [2.823, 1.609, 17.863], [1.328, 3.249, 23.126], [0.898, 5.138, 17.514], [3.078, 4.54, 23.497], [6.284, 8.494, 19.655], [8.327, 8.5, 23.122], [2.326, 3.404, 14.282], [1.329, 9.755, 21.539], [2.683, 0.772, 19.67], [6.859, 6.005, 17.69], [1.889, 10.146, 17.413], [3.076, 5.913, 22.024], [3.076, 9.79, 23.498], [10.077, 0.666, 22.022], [10.077, 4.543, 23.499], [3.077, 2.099, 23.553], [6.577, 7.349, 23.551], [1.47, 4.588, 19.412], [1.328, 4.504, 21.542], [10.016, 3.707, 16.784], [6.061, 5.333, 15.8], [3.187, 3.397, 18.717], [4.751, 1.027, 17.3], [2.526, 7.037, 11.762], [8.325, 4.504, 21.543], [8.327, 3.249, 23.126], [6.231, 5.795, 19.8], [10.077, 2.101, 23.55], [3.076, 7.349, 23.549], [4.827, 1.778, 21.736], [10.077, 7.352, 23.55], [3.323, 2.405, 15.669], [10.286, 8.58, 19.009], [8.743, 2.389, 17.78], [8.325, 9.754, 21.538], [3.264, 8.093, 16.526], [10.143, 0.454, 19.849], [7.058, 7.567, 14.03], [3.277, 5.684, 19.976], [8.326, 7.029, 21.735], [4.701, 6.248, 17.838], [6.222, 2.37, 15.582], [6.701, 1.871, 17.881], [0.56, 3.854, 14.944], [5.932, 2.303, 19.625], [10.226, 8.319, 14.538], [6.576, 0.664, 22.026], [1.884, 1.521, 13.455], [2.929, 8.367, 19.491], [10.076, 9.792, 23.492], [1.328, 8.499, 23.122], [4.826, 9.751, 21.541], [1.328, 1.781, 21.735], [8.167, 9.132, 19.42], [1.45, 9.615, 19.475], [4.828, 4.502, 21.54], [6.578, 2.099, 23.552], [6.577, 9.79, 23.497], [4.827, 8.497, 23.124], [7.562, 0.12, 18.382], [8.326, 1.78, 21.734], [3.076, 0.664, 22.026], [5.015, 4.103, 19.432], [1.326, 7.029, 21.734], [4.638, 7.412, 19.527], [10.076, 5.915, 22.026], [4.828, 3.248, 23.124], [6.922, 3.924, 15.216], [10.09, 1.818, 18.79], [3.202, 5.424, 14.537], [8.23, 7.444, 18.282], [9.496, 4.687, 13.655], [5.194, 6.114, 12.773], [0.097, 3.259, 19.558], [6.347, 3.973, 17.882], [8.807, 9.18, 15.435], [6.266, 7.731, 16.566], [9.698, 6.449, 14.397], [0.478, 4.863, 12.387], [4.824, 1.336, 15.557], [8.81, 5.302, 17.269], [1.036, 5.975, 11.157], [0.83, 2.098, 17.421], [7.169, 8.666, 15.42], [6.147, 10.076, 15.034], [3.527, 5.823, 12.825], [10.197, 7.027, 10.846], [4.542, 6.762, 15.74]]}, "structure_after_r2SCAN": {"cell_angstrom": [10.5, 10.5, 29.0], "elements": "O O Si O O O O O O Si Si Si Si O O Si O Si O O O Si Si O O Si O O Si O O O O Si O Si Si O O Si O O O O O O O O Si O O O Si O O O O Si Si Si Si O Si Si O O O O O Si O O Hf O O Hf O Hf Hf O O O Hf Hf O O Hf O Hf O Hf O O O Hf O Hf O O O O O Hf O O O O O O O O O O O O O O O O Hf O O Hf Hf O O O Hf O O Hf Hf O O O Hf O O Hf Hf O Hf Hf Hf Al Al O O Zr O O O O O O O Al O Al O Al O Al O Zr", "tags": "110010010100100011101110111010101001111001101001011001010110000100111010212121212121211122222212111112212222111211112111111211222211222212212122111111111111111111111", "positions_angstrom": [[3.07, 4.224, 12.302], [4.184, 8.522, 10.104], [0.344, 5.976, 6.374], [9.718, 9.804, 5.563], [3.965, 2.935, 10.357], [4.152, 6.838, 8.061], [7.251, 0.693, 5.447], [8.282, 3.895, 11.445], [0.529, 8.757, 7.682], [7.138, 10.211, 11.516], [0.458, 9.596, 9.054], [3.5, 6.407, 6.634], [6.658, 6.462, 13.086], [6.832, 5.11, 6.924], [0.654, 3.058, 8.106], [5.507, 4.121, 6.793], [6.843, 10.275, 9.928], [9.616, 8.553, 11.381], [7.998, 5.558, 9.32], [6.113, 8.684, 8.067], [1.482, 2.473, 10.556], [5.413, 3.389, 9.843], [7.426, 5.171, 10.761], [4.323, 5.068, 6.177], [10.495, 9.088, 12.635], [2.829, 8.66, 11.038], [1.947, 5.011, 10.143], [5.189, 3.599, 8.301], [0.43, 2.092, 9.391], [5.562, 2.706, 5.921], [7.189, 4.987, 13.61], [8.28, 10.356, 7.65], [6.703, 2.422, 10.007], [6.818, 10.139, 8.334], [4.544, 0.043, 5.531], [2.446, 0.262, 13.518], [2.577, 3.674, 10.788], [4.39, 8.434, 14.129], [9.667, 9.378, 9.97], [5.759, 1.071, 6.084], [3.595, 9.379, 7.681], [8.5, 3.843, 15.268], [4.006, 0.554, 14.156], [9.48, 6.137, 7.304], [1.684, 9.836, 14.716], [8.721, 3.647, 7.655], [3.735, 7.748, 5.672], [1.67, 9.028, 9.992], [0.486, 8.895, 6.047], [9.422, 2.114, 9.978], [7.564, 6.442, 11.705], [1.92, 6.02, 6.852], [4.563, 8.34, 8.485], [7.879, 1.146, 11.896], [1.916, 9.595, 5.603], [5.874, 4.742, 10.602], [0.292, 7.362, 5.478], [1.935, 9.263, 16.325], [5.155, 9.805, 13.836], [8.717, 0.44, 6.179], [3.476, 9.358, 6.053], [0.119, 4.393, 5.896], [10.071, 3.192, 6.89], [8.094, 2.354, 10.839], [9.642, 1.796, 6.177], [0.574, 0.648, 8.678], [0.689, 8.197, 16.368], [2.809, 9.821, 12.213], [5.746, 10.059, 12.335], [8.234, 5.179, 7.791], [8.092, 8.96, 11.824], [5.866, 0.78, 7.68], [6.261, 6.301, 21.97], [10.24, 6.39, 19.751], [4.512, 7.414, 21.679], [9.885, 7.142, 17.98], [6.26, 4.928, 23.442], [2.574, 1.93, 17.849], [1.014, 3.637, 23.07], [0.699, 5.526, 17.471], [2.763, 4.928, 23.441], [5.959, 8.813, 19.612], [8.012, 8.887, 23.066], [2.082, 3.693, 14.134], [1.015, 10.142, 21.484], [2.407, 1.122, 19.648], [6.65, 6.264, 17.691], [1.717, 10.46, 17.375], [2.761, 6.301, 21.968], [2.762, 10.178, 23.442], [9.762, 1.054, 21.966], [9.762, 4.93, 23.443], [2.762, 2.487, 23.497], [6.262, 7.737, 23.495], [1.221, 4.98, 19.359], [1.014, 4.892, 21.486], [9.825, 4.037, 16.842], [5.864, 5.564, 15.714], [2.934, 3.722, 18.715], [4.494, 1.366, 17.221], [2.482, 7.145, 11.762], [8.01, 4.892, 21.488], [8.012, 3.637, 23.07], [5.925, 6.109, 19.752], [9.762, 2.489, 23.494], [2.761, 7.736, 23.493], [4.512, 2.166, 21.68], [9.762, 7.74, 23.494], [3.064, 2.761, 15.574], [9.997, 8.979, 18.876], [8.474, 2.657, 17.695], [8.01, 10.142, 21.482], [3.302, 8.525, 16.539], [9.883, 0.838, 19.826], [7.051, 7.698, 13.979], [2.982, 6.06, 19.91], [8.012, 7.416, 21.679], [4.47, 6.518, 17.756], [6.026, 2.639, 15.501], [6.463, 2.134, 17.843], [0.379, 4.061, 15.001], [5.72, 2.564, 19.608], [10.241, 8.5, 14.54], [6.262, 1.051, 21.97], [1.835, 1.724, 13.342], [2.605, 8.693, 19.462], [9.761, 10.18, 23.436], [1.013, 8.887, 23.066], [4.512, 10.139, 21.485], [1.014, 2.168, 21.679], [7.839, 9.413, 19.412], [1.154, 9.97, 19.432], [4.513, 4.89, 21.484], [6.263, 2.487, 23.496], [6.263, 10.178, 23.441], [4.512, 8.885, 23.069], [7.295, 0.372, 18.311], [8.012, 2.168, 21.679], [2.762, 1.051, 21.97], [4.777, 4.368, 19.419], [1.012, 7.417, 21.678], [4.315, 7.731, 19.421], [9.761, 6.302, 21.97], [4.513, 3.636, 23.068], [6.762, 4.178, 15.165], [9.822, 2.132, 18.717], [3.05, 5.661, 14.449], [7.975, 7.675, 18.395], [9.398, 4.852, 13.678], [5.133, 6.344, 12.675], [-0.252, 3.708, 19.27], [6.086, 4.245, 17.858], [8.79, 9.207, 15.503], [6.163, 7.919, 16.508], [9.716, 6.64, 14.295], [0.577, 4.841, 12.524], [4.538, 1.769, 15.51], [8.598, 5.645, 17.196], [1.004, 6.015, 11.254], [0.606, 2.339, 17.389], [7.129, 8.787, 15.362], [6.231, 10.229, 14.936], [3.504, 5.966, 12.773], [10.142, 7.054, 11.044], [4.389, 7.007, 15.706]]}, "run_times": ["melt and quench of 2 cells with the learned potential PET-MAD, 64 runs (165 atoms): 2,112 to 6,407 s each on 4 vCPUs (AMD EPYC, Intel Xeon).", "r²SCAN relaxation, 128 runs (165 atoms): 99 to 1,020 s each on 16 vCPUs (AMD EPYC, Intel Xeon).", "HSE06 single point, 3 runs (165 atoms): 383 to 416 s each on 16 vCPUs (AMD EPYC)."]}